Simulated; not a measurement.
{"formula": "GaH2(BH4)", "space_group": "C2/c", "property": "large polarons", "method": {"name": "r²SCAN+rVV10, by Fröhlich's model and Feynman's solution of it, from the band masses, the Born charges and the vibrations at Γ, with the response to a field in r²SCAN", "program": "dft", "known_error": "In our tests on six simple semiconductors and halides, the electrons' coupling lay within 20% of the value that follows from measurements in five (listed by Devreese, arXiv:cond-mat/0004497) and was half of it in CuCl (whose measured phonon we took from memory), and holes, edges of d or f bands and compounds of Pb, Bi or Po weren't tested."}, "notes": ["Masses are in electron masses, at the polar phonons' energy from each band edge, and α is the Fröhlich coupling. The model leaves out short-range forces, which can trap a carrier whatever its α.", "Here k is in the reciprocal vectors of the cell that is given.", "The remaining notes are on the crystal's structure and ground state.", "The gap in r²SCAN+rVV10 is typically 20 to 30% too narrow, by our tests."], "caution": "Some of these results are doubtful; see the notes after them.", "structure": {"cell": {"a": 13.417, "b": 8.726, "c": 9.787, "beta": 125.21}, "sites": [["Ga", "4e", 0, 0.189, 0.25], ["Ga", "8f", 0.1909, 0.384, 0.7859], ["B", "4e", 0, 0.6695, 0.25], ["B", "8f", 0.1524, 0.0667, 0.513], ["H", "8f", 0.0141, 0.2524, 0.6602], ["H", "8f", 0.0762, 0.0121, 0.3715], ["H", "8f", 0.0806, 0.2523, 0.1992], ["H", "8f", 0.0838, 0.4204, 0.8467], ["H", "8f", 0.1273, 0.0136, 0.6034], ["H", "8f", 0.1418, 0.477, 0.6268], ["H", "8f", 0.1596, 0.2048, 0.5223], ["H", "8f", 0.2401, 0.2636, 0.1288], ["H", "8f", 0.2494, 0.0243, 0.536]], "relaxed_in": "r²SCAN+rVV10", "starting_structure": "a calculated one from the Materials Project"}, "values": {"electron_frohlich_coupling": 4.08, "electron_polaron_binding_meV": 175, "electron_polaron_mass_m_e": 2.0, "hole_frohlich_coupling": 5.99, "hole_polaron_binding_meV": null, "hole_polaron_mass_m_e": null, "mean_longitudinal_polar_phonon_meV": 41}, "ground_state": {"method": "r²SCAN+rVV10", "program": "dft", "energy_above_hull_meV_per_atom": 63, "magnetic_order": "none"}, "notes_on_the_results": {"notes": ["ε∞ is 2.94 and ε₀ is too large to be sure of, and 1/ε∞ − 1/ε₀, as a mean over directions, is 0.242. The longitudinal polar modes that screen most lie between 18 and 90 meV. One mean stands for them only roughly.", "Electrons, at Γ: the conductivity mass is 0.71, and α uses ⟨√m⟩² = 0.74. Summed over the polar modes, α is 4.08, and with a mean phonon of 40 meV the length √(ħ/2mω) is 11.3 Å. The polaron is bound by 175 meV, and its mass is 2.0. Another valley at a point near k = (0, 0.7, 0), 0.10 eV further from the gap, is left out.", "Holes, at a point near k = (0.15, 0, 0.4): the conductivity mass is 1.5, and α uses ⟨√m⟩² = 1.6. Summed over the polar modes, α is 5.99, and with a mean phonon of 40 meV the length √(ħ/2mω) is 7.6 Å. The polaron is bound by 270 meV, and its mass is 17. With the band's anisotropy, the coupling is taken to add to the polaron's mass as α = 6.75 would in a round band. By direction and band, the masses run from about 0.98 to 4.0 or more, so one mass stands for them only roughly. The polaron's binding and mass count as no value, since so strongly coupled a carrier may well trap itself and hop, which a large polaron's model doesn't describe.", "The lowest vibration at Γ, at 25 cm⁻¹, is too near zero to tell whether the crystal would distort."]}, "run_times": {"this_property": ["r²SCAN+rVV10 finite-difference Γ-point phonons with their ground state (48 atoms, 24 k-points): 7.5 min on 16 vCPUs (Intel Xeon).", "r²SCAN DFPT permittivity and Born charges with their ground state (48 atoms, 24 k-points, further k-points of its own for the field's response): 19 s on 16 vCPUs (Intel Xeon).", "r²SCAN+rVV10 single point with band energies, 6 runs (48 atoms, 24 k-points): from 3 s (bands at 1 k-point) to 44 s (bands at 197 k-points) on 16 vCPUs, summing to 1.9 min.", "Together these used 2.6 vCPU-hours."]}}